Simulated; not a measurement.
{"formula": "Mg3ZrNi8", "space_group": "P3m1", "property": "Bader charges", "method": {"name": "r²SCAN, with Bader's analysis of the density", "program": "our DFT code", "known_error": "In our tests on over 100 crystals, our DFT code's and VASP's mean charges of an element differed by 0.01 e in the median, and by about 0.3 e at most, in perchlorates, where our DFT code's match a calculation with all the electrons."}, "notes": ["Sites are numbered by element in the order of the structure's list, and are given only where an element's atoms differ by 0.05 e or more.", "A Bader charge is not an oxidation state: in a salt it's usually smaller, and in an alloy it also counts how the atoms share the space.", "Our own script averages the atoms' charges, and gives any maximum of the density on a bond between two like atoms of a non-metal or metalloid to those atoms.", "Electrons between the atoms, as in an electride, count as an atom's unless the density has a maximum there."], "caution": "The crystal's structure or ground state is in some doubt; see the notes after the results.", "values": {"mean_charges_e": {"Mg": 1.58, "Zr": 1.48, "Ni": -0.78}, "charges_of_unlike_sites_e": {"Ni1": -0.79, "Ni2": -0.67, "Ni3": -0.81, "Ni4": -0.78}, "mean_basin_volumes_Å3": {"Mg": 5.6, "Zr": 14.1, "Ni": 15.6}}, "structure": {"cell": {"a": 4.791, "c": 7.834}, "sites": [["Mg", "1a", 0, 0, 0], ["Mg", "1a", 0, 0, 0.3666], ["Mg", "1b", "1/3", "2/3", 0.4762], ["Zr", "1b", "1/3", "2/3", 0.8534], ["Ni", "1c", "2/3", "1/3", 0.4262], ["Ni", "1c", "2/3", "1/3", 0.9267], ["Ni", "3d", 0.4983, 0.5017, 0.1747], ["Ni", "3d", 0.8351, 0.1649, 0.6771]], "relaxed_in": "r²SCAN", "starting_structure": "a calculated one from the Alexandria database"}, "ground_state": {"method": "r²SCAN", "program": "our DFT code", "energy_above_hull_meV_per_atom": 18, "magnetic_order": "none"}, "notes_on_the_results": {"notes": ["The remaining notes are on the crystal's structure and ground state.", "Another structure of this formula, one from Alexandria in space group R3m, lies 14 meV per atom below the crystal."]}, "run_times": {"this_property": ["Our DFT code, r²SCAN single point with Bader charges (12 atoms, 756 k-points): 1.8 min on 4 vCPUs (Intel Xeon)."]}}